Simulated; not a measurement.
{"formula": "AgGaO2", "space_group": "I-42d", "property": "phonon spectrum", "method": {"name": "harmonic phonons by finite displacements in r²SCAN", "program": "The DFT code for the forces and phonopy 4.13 for the interpolation, with our own scripts for the force constants and sums", "known_error": "In our tests of r²SCAN on insulators without moments, the highest optical frequency at Γ, without any longitudinal shift, was typically 1.3% from the measured one (91 crystals) and the entropy at 298 K 1.2% (62), with nine in ten within about 6 and 4%, but one soft polar mode was 30% too low."}, "notes": ["The force constants are from frozen waves at 4 distinct wavevectors, on a superlattice that is at least 10 Å across.", "The LO–TO splitting is from Born charges and ε∞ found by perturbation theory with r²SCAN.", "The sums over the modes are given whether or not the crystal survives to each temperature, and leave out anharmonicity and thermal expansion.", "An instability between the calculated wavevectors could be missed, as could a weak one to a uniform strain.", "The Debye temperature is that of a Debye spectrum with the same mean frequency, and can lie far from the usual one, which rests on the sound waves.", "The dispersion's lines are in the reciprocal axes of the conventional cell, and run from Γ up to the wave that doubles the primitive cell. A point with * is interpolated, which is least sure for the lowest branches, and can make a real mode imaginary. At ζ = 0 the longitudinal modes have their shift for that direction.", "Wavevectors q are in the reciprocal axes of the conventional cell.", "The remaining notes are on the crystal's structure and ground state.", "r²SCAN puts Cu's and Ag's filled d levels too high, so such a compound's gap is typically 0.8 to 1.5 eV too narrow, and can close."], "caution": "The crystal's structure or ground state is in some doubt; see the notes after the results.", "structure": {"cell": {"a": 5.113, "c": 8.275}, "sites": [["Ag", "4a", 0, 0, 0], ["Ga", "4b", 0, 0, 0.5], ["O", "8d", 0.3373, 0.25, 0.125]], "relaxed_in": "r²SCAN", "starting_structure": "a calculated one from the Open Quantum Materials Database"}, "values": {"has_imaginary_modes": false, "highest_frequency_cm-1": 751, "optical_frequencies_at_gamma_cm-1": [49, 49, 49, 58, 125, 125, 230, 230, 246, 246, 258, 267, 309, 454, 458, 458, 468, 672, 690, 690, 751], "frequencies_at_zone_boundary_cm-1": {"q = (1/2, 0, 1/2)": [22, 40, 62, 64, 77, 82, 102, 116, 167, 194, 202, 222, 239, 278, 297, 301, 434, 457, 478, 517, 675, 689, 729, 751], "q = (1/2, 1/2, 0)": [39, 39, 53, 53, 62, 62, 115, 115, 185, 185, 224, 224, 251, 251, 297, 297, 433, 433, 502, 502, 678, 678, 742, 742], "q = (0, 0, 1)": [44, 44, 48, 48, 71, 71, 124, 124, 186, 186, 228, 228, 238, 238, 316, 316, 466, 466, 475, 475, 685, 685, 742, 742]}, "dispersion_cm-1": {"(ζ, 0, 0)": {"ζ = 0": [0, 0, 0, 49, 49, 50, 58, 125, 130, 230, 231, 246, 258, 267, 268, 309, 454, 458, 468, 522, 672, 690, 730, 751], "ζ = 1/4*": [21, 30, 40, 54, 62, 79, 82, 122, 123, 212, 218, 230, 256, 280, 283, 301, 446, 456, 469, 525, 672, 690, 729, 750], "ζ = 1/2*": [33, 43, 59, 64, 78, 83, 112, 114, 155, 179, 208, 224, 244, 279, 296, 301, 438, 455, 473, 523, 675, 689, 730, 749], "ζ = 3/4*": [42, 49, 58, 58, 67, 77, 114, 125, 182, 184, 219, 225, 236, 247, 308, 315, 444, 461, 475, 505, 680, 687, 737, 746], "ζ = 1": [44, 44, 48, 48, 71, 71, 124, 124, 186, 186, 228, 228, 238, 238, 316, 316, 466, 466, 475, 475, 685, 685, 742, 742]}, "(ζ, ζ, 0)": {"ζ = 0": [0, 0, 0, 49, 49, 50, 58, 125, 130, 230, 231, 246, 258, 267, 268, 309, 454, 458, 468, 522, 672, 690, 730, 751], "ζ = 1/8*": [16, 17, 44, 46, 57, 63, 74, 124, 125, 224, 230, 239, 240, 273, 284, 305, 449, 453, 473, 522, 673, 689, 730, 751], "ζ = 1/4*": [26, 31, 44, 51, 77, 85, 101, 120, 126, 215, 225, 226, 229, 280, 294, 298, 440, 445, 481, 519, 674, 686, 732, 749], "ζ = 3/8*": [33, 41, 48, 55, 67, 74, 114, 116, 159, 203, 221, 226, 231, 272, 291, 302, 433, 438, 491, 512, 675, 682, 736, 747], "ζ = 1/2": [39, 39, 53, 53, 62, 62, 115, 115, 185, 185, 224, 224, 251, 251, 297, 297, 433, 433, 502, 502, 678, 678, 742, 742]}, "(0, 0, ζ)": {"ζ = 0": [0, 0, 0, 49, 49, 49, 74, 125, 125, 230, 230, 246, 246, 267, 309, 346, 454, 458, 458, 468, 690, 690, 723, 751], "ζ = 1/4*": [11, 11, 40, 49, 54, 54, 80, 125, 125, 230, 230, 245, 245, 260, 310, 343, 455, 460, 460, 468, 689, 689, 724, 751], "ζ = 1/2*": [26, 26, 48, 52, 62, 62, 111, 124, 124, 229, 229, 242, 242, 242, 310, 334, 459, 466, 466, 468, 687, 687, 729, 750], "ζ = 3/4*": [39, 39, 48, 50, 68, 68, 124, 124, 150, 217, 229, 229, 239, 239, 312, 324, 463, 468, 473, 473, 686, 686, 735, 747], "ζ = 1": [44, 44, 48, 48, 71, 71, 124, 124, 186, 186, 228, 228, 238, 238, 316, 316, 466, 466, 475, 475, 685, 685, 742, 742]}}, "density_of_states": {"bin_width_cm-1": 40, "percent_of_modes": [6, 19, 6, 4, 4, 13, 5, 8, 0, 0, 3, 7, 6, 0, 0, 0, 4, 5, 8]}, "mean_frequency_cm-1": 299, "mean_frequency_by_element_cm-1": {"Ag": 71, "Ga": 244, "O": 441}, "debye_temperature_of_the_mean_frequency_K": 574, "widest_gap_cm-1": 146, "branch_groups": [{"branches": 16, "range_cm-1": [0, 346], "kinetic_energy_percent": {"Ag": 37, "O": 32, "Ga": 31}}, {"branches": 4, "range_cm-1": [431, 526], "kinetic_energy_percent": {"O": 81, "Ga": 19}}, {"branches": 2, "range_cm-1": [672, 690], "kinetic_energy_percent": {"O": 89, "Ga": 11}}, {"branches": 2, "range_cm-1": [723, 751], "kinetic_energy_percent": {"O": 94}}], "zero_point_energy_meV_per_atom": 55.7, "vibrational_free_energy_meV_per_atom": {"50 K": 55, "100 K": 51, "200 K": 34, "298 K": 9, "600 K": -106, "1000 K": -314}, "vibrational_entropy_J_per_K_mol_atoms": {"50 K": 4.9, "100 K": 11.0, "200 K": 20.8, "298 K": 28.2, "600 K": 43.6, "1000 K": 55.9}, "isochoric_heat_capacity_J_per_K_mol_atoms": {"50 K": 6.6, "100 K": 11.3, "200 K": 17.0, "298 K": 20.1, "600 K": 23.4, "1000 K": 24.4}, "isochoric_specific_heat_at_298_K_J_per_g_K": 0.384, "mean_on_site_force_constant_N_per_m": {"Ag": 48, "Ga": 357, "O": 225}, "rms_displacement_along_one_axis_at_298_K_Å": {"Ag": 0.165, "Ga": 0.099, "O": 0.117}, "rms_displacement_along_one_axis_at_0_K_Å": {"Ag": 0.054, "Ga": 0.04, "O": 0.06}, "rms_displacement_by_axis_at_298_K_Å": {"Ag": {"c": 0.211, "perpendicular to c": 0.137}, "Ga": {"c": 0.106, "perpendicular to c": 0.095}, "O": {"c": 0.129, "perpendicular to c": 0.11}}}, "measured": ["Measured on AgGaO2 (3-layer polytype, R-3m): highest zone-centre phonon 674 cm⁻¹ (powder, Raman)."], "ground_state": {"method": "r²SCAN", "program": "dft", "energy_above_hull_meV_per_atom": 88, "magnetic_order": "none"}, "notes_on_the_results": {"notes": ["The optical frequencies at Γ are without the shift of the longitudinal modes, which takes none above the highest.", "The zone's boundary is listed only where a wave doubles the cell. The softest mode there has 72% of its kinetic energy on Ag and 18% on Ga, and moves the atoms mostly along c. Ag moves furthest.", "The remaining notes are on the crystal's structure and ground state.", "The crystal lies 88 meV per atom above another structure of this formula, one from the Materials Project in space group P6_3/mmc."]}, "run_times": {"this_property": ["r²SCAN single point (8 atoms, 8×8×8 k-mesh): 12 s on 4 vCPUs (AMD EPYC).", "r²SCAN single point, 31 runs: from 12 s (8 atoms, 8×8×8 k-mesh) to 30 s (16 atoms, 256 k-points) on 16 vCPUs, summing to 11 min.", "r²SCAN DFPT permittivity and Born charges with their ground state (8 atoms, 400 k-points, further k-points of its own for the field's response): 40 s on 16 vCPUs (AMD EPYC).", "phonopy, phonon spectrum and thermal properties from given force constants (8 atoms): 2 s on 4 vCPUs (AMD EPYC).", "phonopy, phonon density of states from given force constants (8 atoms): 1 s on 4 vCPUs (AMD EPYC).", "phonopy, phonon dispersion from given force constants (8 atoms): 1 s on 4 vCPUs (AMD EPYC).", "Together these used 3.1 vCPU-hours."]}}